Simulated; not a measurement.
{"title": "Selective deposition: the packing of a layer of pyrrole on amorphous Al₂O₃ with 7.2 OH per nm²", "series": [{"series": "Selective deposition: a layer of pyrrole on each surface", "what_changes": "the surface"}, {"series": "Selective deposition: a layer of each inhibitor on amorphous Al₂O₃ with 7.2 OH per nm²", "what_changes": "the inhibitor"}], "layer": "a layer of C₄H₄N from pyrrole, held by N–Al bonds, in place of some of the face's OH", "equation": "pyrrole + OH* → C₄H₄N* + H₂O", "notation": "A star marks what is bound to the surface.", "method": {"slab": "The slab was cut from a glass that the learned potential PET-MAD-S 1.6 quenched from the melt, and that r²SCAN+rVV10 relaxed to zero stress. Its lower part is held, and carries three split water molecules. That potential placed the water, and annealed the slab, and r²SCAN+rVV10 then chose among several forms. For this record DFT relaxed all but the 52 held atoms of the slab's 111 (Al₃₆H₁₄O₆₁), in a periodic cell of 10.36 by 10.70 Å at 90° (1.11 nm²) that is 30 Å high.", "dft": "Plane-wave PAW DFT, with a cutoff of 540 eV (around which the plane waves fade out), the Γ point alone, Gaussian smearing of 0.01 eV and a dipole correction. Each gas is one molecule in a box, at the same cutoff. Structures were converged on r²SCAN+rVV10's own forces, nearly always to 0.04 eV/Å, and to 0.1 unless a doubt says otherwise, by our optimiser, in which a learned potential only chooses the next point. Each energy is then a single point with a search for lower electronic states, magnetic ones included. The values in HSE06-D3(BJ), optB88-vdW, rev-vdW-DF2 and ωB97M-V are such single points on r²SCAN+rVV10's structures, and not those methods' own minima or saddles.", "form": "Its form is the product of a first reaction on the clean face: condensation of its N–H with the face's O–H group.", "search": "Molecules were added one at a time, from 333 starts in all, which the potential PET-MAD (PET-MAD-S 1.6, learned from r²SCAN without spin), with D3(BJ) added, relaxed and ranked. In that search each took the lowest site that was left, and the earlier ones kept theirs, though DFT may have preferred other sites at each coverage. The best were also annealed from 450 K with a second learned potential. At each listed coverage DFT took a few steps from the best few of each search, and relaxed the lowest. A lower packing may exist."}, "known_errors": ["This method's transition states missed our check against measurements: r²SCAN+rVV10 put 18 of 19, mostly of small molecules on silicon and metals, lower against the gas than experiments do, and was off by 0.38 eV on average (76% of their mean size, or 3.7 decades in a rate at 250 °C), and rev-vdW-DF2 by 0.30 eV (59%). A second check judged r²SCAN+rVV10's mean errors by pass marks that we fixed beforehand. Its measurements are mostly of small molecules, and its desorptions mostly of weakly bound ones, near 200 K. The 55 free-energy barriers to desorption from metals were 22% off, mostly too high, which passes, but is no better than guessing one value for all (rev-vdW-DF2 was 30% off, mostly too low, and misses). Without Au and Ag r²SCAN+rVV10's error is 32%, which would miss. The 31 on bare oxides and graphite were 18% off, which passes (rev-vdW-DF2 was 29% off, and misses). The 20 prefactors of desorption were 1.5 decades off, mostly too high, which only just passes, but is no better than guessing one value for all. The 16 free-energy barriers to a first reaction on metals were 26% off, mostly too low, which misses (rev-vdW-DF2 was 26% off, mostly too low, and misses). The 14 free-energy barriers to a layer's decomposition on metals were 51% off, mostly too high, which misses, and is no better than guessing one value for all (rev-vdW-DF2 was 50% off, and misses). The worst was four times too high, in a perfect layer that left its fragments no free site, and 3 more layers gave no value. The 10 chances that a precursor reacts at a collision were 4.2 decades off, too high in 8, which misses, and is no better than guessing one value for all (rev-vdW-DF2 was 4.0 decades off, too high in 8, and misses). About half of those references are our estimates from the dose that saturates a face, whereas the calculation is for its best site. The 12 chances that H₂ or CH₄ reacts at a collision with a metal were 1.6 decades off, too high in 12, which passes (rev-vdW-DF2 was 1.0 decades off, too high in 10, and passes). The 43 full layers' densities were 27% off, which misses. On metals the outcome was right for 42 of 43 molecules that react on heating, and 18 of 27 that leave whole, which misses. Another 5 of its slowest cases hadn't ended. No rate was checked for a precursor of Mo, Ru or Hf, on a native oxide, or for any precursor on a layer.", "Of 30 random early layers that were searched again, twice as hard and from another seed, 28 (nine on conductors) were compared in r²SCAN+rVV10, as the other two had since been given another form. The full layer's count changed in 10 (36%), by one molecule in seven and by two in three, so its density is rough. At the same coverage the mean energy of adding moved by 0.05 eV on average (4% of its mean size), either way. The first molecule's moved by over 0.1 eV in five, and by 0.69 eV (32%) at most.", "This is one patch of 1.1 nm² of one glass, whose sites differ from each other and from other patches'.", "Every molecule takes one form, that of the first on the clean face, and counts only if it lies about as close to the face as that. Later reactions, such as further bonds to the face or cross-links, are left out, as are the barriers to adding each molecule. The cell holds a whole number of molecules, so the density comes in steps of 0.90 per nm². A real layer has disorder and gaps that so small a cell can't show.", "Energies are electronic ones, extrapolated to no smearing, with no zero-point, thermal or entropy terms and no spin–orbit coupling. They hold for this slab and coverage, and the slab's size wasn't varied for this case.", "These are calculated steps on ideal slabs, and no forecast of whether or where a film grows, even where the methods agree. A rule that we built on such steps called 22 of 50 published cases of selective deposition rightly (44%), where always saying “no selectivity” gets 25.", "The Al₂O₃ slab isn't in its lowest form. The values here count from the slab as it was prepared, unless they say otherwise."], "doubts": ["Some of these results are doubtful; see the notes after them."], "coverages": {"about": "An energy of adding is the equation's, for each molecule that was added since the row before, and is negative where that is favourable. Heights are those of each molecule's top atom above the clean face's four highest heavy atoms. The hidden share and the widest opening (a circle's diameter) are of the molecules' van der Waals spheres, seen from straight above. The spacing is the mean distance to the nearest molecule's foot. Charges are Bader's, for each molecule's largest fragment. All but the energies are r²SCAN+rVV10's.", "in_order": [{"molecules": 0, "per_nm2": 0.0, "protons_on_the_face": {"O–H": 8}, "dipole_e_Å": -0.24, "levels_from_the_vacuum_eV": {"highest_filled": -6.73, "lowest_empty": -2.13}}, {"molecules": 1, "per_nm2": 0.9, "energy_of_adding_eV": {"r²SCAN+rVV10": 0.09, "rev-vdW-DF2": 0.14, "optB88-vdW": 0.05, "HSE06-D3(BJ)": -0.05, "ωB97M-V": -0.01}, "bonds_to_the_face": {"N–Al": {"for_each_molecule": 1.0, "mean_Å": 1.86}}, "heights_Å": [2.2], "spacing_Å": 10.4, "hidden_share": 0.24, "widest_opening_Å": 8.3, "charge_e": -0.86, "protons_on_the_face": {"O–H": 7}, "dipole_e_Å": -0.45, "levels_from_the_vacuum_eV": {"highest_filled": -5.04, "lowest_empty": -2.47}}, {"molecules": 2, "per_nm2": 1.8, "bonds_to_the_face": {"N–Al": {"for_each_molecule": 1.0, "mean_Å": 1.91}}, "hydrogen_bonds": {"the face's O–H to its N": {"for_each_molecule": 0.5, "mean_Å": 2.27}}, "heights_Å": [1.5, 3.2], "spacing_Å": 5.5, "hidden_share": 0.42, "widest_opening_Å": 5.5, "charge_e": -0.82, "protons_on_the_face": {"O–H": 6}, "dipole_e_Å": -0.48, "levels_from_the_vacuum_eV": {"highest_filled": -5.23, "lowest_empty": -2.52}}, {"molecules": 3, "per_nm2": 2.7, "is": "the full layer", "bonds_to_the_face": {"N–Al": {"for_each_molecule": 1.0, "mean_Å": 1.89}}, "hydrogen_bonds": {"the face's O–H to its N": {"for_each_molecule": 0.3, "mean_Å": 2.15}}, "heights_Å": [1.8, 2.6, 3.0], "spacing_Å": 4.7, "hidden_share": 0.63, "widest_opening_Å": 4.7, "charge_e": -0.82, "protons_on_the_face": {"O–H": 5}, "dipole_e_Å": -0.65, "levels_from_the_vacuum_eV": {"highest_filled": -5.52, "lowest_empty": -2.77}}, {"molecules": 4, "per_nm2": 3.6, "is": "one more than the full layer", "bonds_to_the_face": {"N–Al": {"for_each_molecule": 1.0, "mean_Å": 1.91}, "C–Al": {"for_each_molecule": 0.2, "mean_Å": 2.11}}, "hydrogen_bonds": {"the face's O–H to its N": {"for_each_molecule": 0.2, "mean_Å": 2.15}}, "heights_Å": [1.9, 2.7, 3.0, 3.3], "spacing_Å": 3.7, "hidden_share": 0.79, "widest_opening_Å": 3.4, "charge_e": -0.81, "protons_on_the_face": {"O–H": 4}, "dipole_e_Å": -0.49, "levels_from_the_vacuum_eV": {"highest_filled": -5.36, "lowest_empty": -2.51}}]}, "full_layer": {"criterion": "By our own criterion the layer is full once further molecules would each gain over 0.6 eV less than the first, on average. That includes 0.1 eV, as its first molecule lies deeper than in the separate calculation on the clean face. The rest is the least limit that we use.", "molecules": 3, "per_nm2": 2.7, "count_by_each_method_among_the_listed_coverages": {"r²SCAN+rVV10": 3, "rev-vdW-DF2": 3, "optB88-vdW": 3, "HSE06-D3(BJ)": 3, "ωB97M-V": 3}}, "values": [{"quantity": "the energy of adding the first molecule", "eV": {"r²SCAN+rVV10": 0.09, "rev-vdW-DF2": 0.14, "optB88-vdW": 0.05, "HSE06-D3(BJ)": -0.05, "ωB97M-V": -0.01}, "agreement": "The slab's 5 methods with dispersion disagree on the sign, and span 0.19 eV, or 211% of r²SCAN+rVV10's value."}, {"quantity": "the mean energy of adding a molecule, up to the full layer", "eV": {"r²SCAN+rVV10": 0.18, "rev-vdW-DF2": 0.21, "optB88-vdW": 0.12, "HSE06-D3(BJ)": 0.04, "ωB97M-V": 0.1}, "agreement": "The slab's 5 methods with dispersion agree on the sign, and span 0.17 eV, or 94% of r²SCAN+rVV10's value."}], "structure": {"about": "The full layer as r²SCAN+rVV10 relaxed it, in Å, without the hydrogens on carbon. The vacuum lies along +z.", "cell_in_the_plane": [[10.36, 0.0], [-0.07, 10.7]], "molecules": ["C 12.71 2.70 17.69; C 12.18 3.97 18.05; C 10.87 3.98 17.62; N 10.55 2.79 17.03; C 11.68 2.01 17.07", "C 3.88 7.87 18.96; C 3.46 9.21 18.98; C 3.07 9.52 17.69; N 3.21 8.41 16.87; C 3.71 7.41 17.67", "C 9.61 8.50 18.66; C 8.27 8.04 18.70; C 7.57 8.75 17.75; N 8.42 9.64 17.12; C 9.66 9.48 17.69"], "atoms_of_the_face_that_they_are_bonded_to": "Al 2.90 8.36 14.95; Al 9.30 2.58 15.64; Al 8.04 10.76 15.72"}, "notes_on_the_results": {"doubts": ["By r²SCAN+rVV10 this form wouldn't be taken up in 100 s at 100 Pa and then stay for a second, between 100 and 300 °C, so the layer may not form.", "Its first molecule's energy is +0.09 eV in r²SCAN+rVV10, where the separate calculation of its reactions on the clean face gave +1.02, at another site or in another pose or cell."]}, "run_times": ["search for a layer's packing with the learned potential PET-MAD and D3(BJ), 5 runs (120 to 156 atoms): 392 to 616 s each on 32 vCPUs (AMD EPYC).", "r²SCAN+rVV10 relaxation, with the learned potential PET-MAD choosing the steps, 3 runs (111 to 125 atoms): 24 to 59 s each on 16 vCPUs (AMD EPYC).", "r²SCAN+rVV10 single point, with a search for lower electronic states, 7 runs (111 to 139 atoms): 44 to 76 s each on 16 vCPUs (AMD EPYC).", "anneals by molecular dynamics, and relaxations with a learned potential, and not DFT, 4 runs (118 to 139 atoms): 137 to 156 s each on one shared H100.", "r²SCAN+rVV10 start of a relaxation, with the learned potential PET-MAD choosing the steps, 20 runs (118 to 139 atoms): 42 to 163 s each on 16 vCPUs (AMD EPYC, Intel Xeon).", "r²SCAN+rVV10 relaxation of a molecule in the DFT code, with the learned potential PET-MAD choosing the steps, 2 runs (3 to 10 atoms): 14 to 24 s each on 8 vCPUs (AMD EPYC).", "r²SCAN+rVV10 single point of a molecule in the DFT code, with a search for lower electronic states, 2 runs (3 to 10 atoms): 25 to 41 s each on 8 vCPUs (AMD EPYC, Intel Xeon).", "search for a layer's weakest molecule with the learned potential PET-MAD and D3(BJ) (138 atoms): 194 s on 16 vCPUs (AMD EPYC).", "rev-vdW-DF2 single point, with a search for lower electronic states, 6 runs (111 to 139 atoms): 30 to 59 s each on 16 vCPUs (AMD EPYC).", "optB88-vdW single point, with a search for lower electronic states, 6 runs (111 to 139 atoms): 28 to 60 s each on 16 vCPUs (AMD EPYC).", "HSE06-D3(BJ) single point, with a search for lower electronic states, 6 runs (111 to 139 atoms): 16 to 21 s each on one H200.", "ωB97M-V single point, with a search for lower electronic states, 6 runs (111 to 139 atoms): 22 to 29 s each on one H200.", "rev-vdW-DF2 single point of a molecule in the DFT code, with a search for lower electronic states, 2 runs (3 to 10 atoms): 29 to 49 s each on 8 vCPUs (Intel Xeon).", "optB88-vdW single point of a molecule in the DFT code, with a search for lower electronic states, 2 runs (3 to 10 atoms): 14 to 21 s each on 8 vCPUs (AMD EPYC).", "HSE06-D3(BJ) single point of a molecule in the DFT code, with a search for lower electronic states, 2 runs (3 to 10 atoms): 18 to 54 s each on 8 vCPUs (AMD EPYC, Intel Xeon).", "ωB97M-V single point of a molecule in the DFT code, with a search for lower electronic states, 2 runs (3 to 10 atoms): 91 to 185 s each on 8 vCPUs (Intel Xeon)."]}